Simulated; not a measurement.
{"formula": "BaGaAlO4", "space_group": "C2", "property": "effective masses", "method": {"name": "r²SCAN without spin–orbit coupling or phonons, as the bare bands' conductivity masses, averaged over each edge's carriers at 300 K", "program": "The DFT code and BoltzTraP2 26.3.1", "known_error": "We have no test on bands as narrow as its holes', whose masses depend strongly on the functional, and whose real carriers often hop as small polarons, while in our tests the electrons' masses of 12 semiconductors were 8% off HSE06's."}, "notes": ["A carrier's mass is the harmonic mean over directions.", "The distance to the next band is the least at one k-point, among the states within 0.1 eV of the edge.", "The remaining notes are on the crystal's structure and ground state.", "The gap in r²SCAN is typically 20 to 30% too narrow, by our tests."], "structure": {"cell": {"a": 9.173, "b": 5.259, "c": 8.917, "beta": 91.87}, "sites": [["Ba", "4c", 0.008, 0, 0.24], ["Ga", "4c", 0.1656, 0.47, 0.5551], ["Al", "4c", 0.1669, 0.522, 0.9451], ["O", "2a", 0, 0.6476, 0], ["O", "2b", 0, 0.2884, 0.5], ["O", "4c", 0.1657, 0.5815, 0.7507], ["O", "4c", 0.1797, 0.7475, 0.435], ["O", "4c", 0.1829, 0.194, 0.9803]], "relaxed_in": "r²SCAN", "starting_structure": "a calculated one from the Alexandria database"}, "values": {"electron_mass_mₑ": 0.44, "electron_masses_by_direction_mₑ": {"at 5° from a": 0.41, "along b": 0.43, "at 5° from the normal to the ab plane": 0.48}, "electron_density_of_states_mass_mₑ": 0.43, "effective_density_of_conduction_states_at_300_K_per_cm3": 7.1e+18, "conduction_bottom_at": "Γ", "distance_to_the_next_conduction_band_eV": 1.89, "hole_mass_mₑ": 3.4, "hole_masses_by_direction_mₑ": {"at 17° from a": 1.9, "at 17° from the normal to the ab plane": 3.9, "along b": 11}, "hole_density_of_states_mass_mₑ": 3.9, "effective_density_of_valence_states_at_300_K_per_cm3": 1.9e+20, "valence_top_at": "Γ", "distance_to_the_next_valence_band_eV": 0.11}, "ground_state": {"method": "r²SCAN", "program": "dft", "energy_above_hull_meV_per_atom": 14, "magnetic_order": "none"}, "run_times": {"this_property": ["r²SCAN single point with band energies, 5 runs (14 atoms, 50 k-points): from 12 s (bands at 78 k-points) to 29 s (bands at 284 k-points) on 16 vCPUs (AMD EPYC), summing to 1.9 min.", "r²SCAN single point with band energies (14 atoms, 50 k-points, bands at 14 k-points): 14 s on 4 vCPUs (AMD EPYC).", "BoltzTraP2, band interpolation and Boltzmann transport (14 atoms, 6 bands, 499 irreducible k-points): 31 s on 4 vCPUs (AMD EPYC).", "Together these used 33 vCPU-minutes."]}}